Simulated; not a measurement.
{"formula": "Sc2Ni2Ag", "space_group": "P4/mbm", "property": "optical response and colour of a metal", "method": {"name": "r²SCAN", "program": "dft", "known_error": "In our tests on 21 metals, its reflectance near 633 nm missed the measured one by 4 percentage points in the median, but by 19 to 28 in copper, TiN and AuAl₂, and in an earlier test by 38 in VN."}, "notes": ["The spectrum is that of independent particles, without local fields or spin–orbit coupling. The free electrons' damping isn't calculated, but taken as 0.1 eV. The transitions between bands are smeared by 0.1 eV, and their lifetimes, which would smooth peaks and dips, are left out.", "A reflectance is a flat surface's at normal incidence, and the colour is that of its mirror reflection in daylight. They and ε are means over polarisations. The film is free-standing and has that mean ε, and the sunlight is AM1.5G. The sphere is far smaller than the wavelength, and a value for a range is a mean over photon energy.", "r²SCAN puts the filled d bands of Ag too high, so any transitions from them begin too low, in a true metal by some tenths of an eV.", "The lowest plasmon is taken as the first energy at which ε₁ rises through zero with an ε₂ under 2, or under 5 if that zero is sharp. The strongest peak of energy loss can lie far higher. Over 8 eV ε₁ often grazes zero, so the plasmon can be many eV wide, and another zero could have counted. Its energy hasn't been tested against measurement."], "values": {"unscreened_plasma_energy_of_free_electrons_eV": 4.09, "least_unscreened_plasma_energy_over_polarisations_eV": 3.98, "polarisation_of_plasmon_and_onset": "none, as they are those of the mean ε", "lowest_plasmon_eV": 12.02, "interband_onset_eV": null, "reflectance_percent": {"450 nm": 51, "550 nm": 56, "633 nm": 56, "650 nm": 57}, "permittivity_at_633_nm": {"ε1": -3.7, "ε2": 16}, "interband_ε2": {"0.5 eV": 73, "0.75 eV": 48, "1 eV": 39, "1.25 eV": 29, "1.5 eV": 20, "2 eV": 16, "3 eV": 13, "5 eV": 7.2}, "plasmonic_quality_−ε1/ε2_at_633_nm": 0.23, "colour_CIELAB": {"L*": 79, "a*": -1, "b*": 3, "C*": 3}, "sunlight_absorbed_by_an_opaque_piece_percent": 38, "daylight_through_a_10_nm_film_percent": 28, "width_of_hyperbolic_range_eV": 0.0, "absorption_of_a_small_sphere_in_water_um2_per_um3": {"400 to 700 nm": 18, "700 to 1350 nm": 5.4}, "mean_interband_ε2_from_800_to_2500_nm": 39}, "structure": {"cell": {"a": 7.027, "c": 3.284}, "sites": [["Sc", "4g", 0.1706, 0.6706, 0], ["Ni", "4h", 0.3755, 0.8755, 0.5], ["Ag", "2b", 0, 0, 0.5]], "relaxed_in": "r²SCAN", "starting_structure": "a calculated one from the Alexandria database"}, "ground_state": {"method": "r²SCAN", "program": "dft", "energy_above_hull_meV_per_atom": 38, "magnetic_order": "none"}, "notes_on_the_results": {"notes": ["The free electrons' plasma energy is 4.09 eV (4.0 across c and 4.3 along c). With the transitions between bands, the lowest plasmon lies at 12.02 eV, where the mean ε₁ rises through zero and ε₂, with the free electrons' part, is 0.99.", "The mean ε₂ of the transitions between bands is already over 1 at 0.3 eV, the lowest energy that is looked at, so no onset is given. A clear window, in which it stays under 1 just above the plasmon, is looked for only where the plasmon lies under 5 eV.", "The absorption of a small sphere of it in water has no strong, clear peak between 0.5 and 5 eV, but rises to 72 μm² per μm³ by 5 eV. The sphere's plasmon needs ε₁ near −3.5 and a small ε₂.", "From 2.22 eV to 2.71 eV, ε₁ is negative for one polarisation and positive for another. But to count as hyperbolic it has to be larger in size than ε₂ in both, and no such range is 0.05 eV wide. Within that stretch it comes nearest at 2.44 eV, where ε is −5.6 + 13i across c and 2.6 + 14i along c."]}, "run_times": {"this_property": ["r²SCAN single point with independent-particle optics (10 atoms, 400 k-points, 200-point k-mesh for the optics, 168 bands, k·p interpolation between the k-points): 85 s on 4 vCPUs (AMD EPYC)."]}}